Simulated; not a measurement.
{"formula": "NaInW2O8", "space_group": "P2/c", "property": "Seebeck coefficient against doping and temperature", "of": {"carriers": "electrons"}, "method": {"name": "Boltzmann equation at a constant relaxation time, on r²SCAN's bands with spin–orbit coupling", "program": "The DFT code and BoltzTraP2 26.3.1", "known_error": "In our only tests with gaps over 1 eV in r²SCAN, on three oxides and TiCoSb, whose gaps reach 2.2 eV, it fell short of all 14 measured coefficients, typically by a third. Our checks add no k-points between the lines that a note describes, so a value can occasionally be off by several times what they show, above all where many bands cross near an edge, as in a supercell."}, "notes": ["Each mass is that of one parabolic band with as many electrons and the same conductivity or Seebeck coefficient.", "While one sign of carrier conducts, the coefficient depends on how the relaxation time changes with energy, and not on its length. The second set of values has scattering in proportion to the density of states, which in doped crystals missed measurements by more, nearly always falling short, and sometimes had the wrong sign.", "Doping only moves the Fermi level in the static crystal's bands, which is crude at 10²¹ per cm³. Phonon drag and polarons are left out, and whether the crystal can be so doped or so heated isn't calculated.", "The remaining notes are on the crystal's structure and ground state.", "In a wide-gap oxide of Ti, V, Nb, Ta, Mo or W, the gap in r²SCAN is typically 0 to 15% below the measured edge of absorption, by our tests."], "caution": "Some of these results are doubtful; see the notes after them.", "values": {"net_doping_per_cm3": [1e+18, 1e+19, 1e+20, 1e+21], "seebeck_coefficient_microvolt_per_K": {"300 K": [-777, -579, -380, -180], "600 K": [-815, -617, -418, -217], "900 K": [-830, -632, -433, -231]}, "seebeck_coefficient_with_scattering_by_density_of_states_microvolt_per_K": {"300 K": [-782, -584, -386, -191], "600 K": [-824, -625, -427, -225], "900 K": [-843, -645, -446, -245]}, "seebeck_coefficient_by_axis_microvolt_per_K": {"best conducting": {"300 K": [-818, -620, -420, -212], "600 K": [-829, -631, -432, -227], "900 K": [-833, -635, -436, -232]}, "second": {"300 K": [-732, -534, -335, -132], "600 K": [-790, -591, -393, -196], "900 K": [-824, -626, -427, -230]}, "third": {"300 K": [-714, -516, -317, -118], "600 K": [-768, -570, -372, -173], "900 K": [-798, -600, -401, -202]}}, "conductivity_over_relaxation_time_1e18_per_ohm_m_s": {"300 K": [0.0042, 0.042, 0.42, 4.1], "600 K": [0.0037, 0.036, 0.36, 3.5], "900 K": [0.0031, 0.031, 0.31, 3.0]}, "conductivity_over_relaxation_time_by_axis_1e18_per_ohm_m_s": {"best conducting": {"300 K": [0.0067, 0.067, 0.67, 7.4], "600 K": [0.0071, 0.071, 0.71, 7.2], "900 K": [0.0063, 0.063, 0.63, 6.2]}, "second": {"300 K": [0.0059, 0.059, 0.58, 4.8], "600 K": [0.0037, 0.037, 0.37, 3.3], "900 K": [0.0029, 0.029, 0.29, 2.7]}, "third": {"300 K": [0.00021, 0.0021, 0.021, 0.16], "600 K": [0.00012, 0.0012, 0.011, 0.099], "900 K": [8.3e-05, 0.00083, 0.0082, 0.074]}}, "fermi_level_above_the_conduction_band_bottom_eV": {"300 K": [-0.18, -0.12, -0.06, 0.01], "600 K": [-0.4, -0.28, -0.16, -0.03], "900 K": [-0.63, -0.45, -0.27, -0.08]}, "conductivity_mass_in_electron_masses": {"300 K": [6.6, 6.6, 6.7, 6.8], "600 K": [7.7, 7.7, 7.7, 8.0], "900 K": [9.0, 9.0, 9.1, 9.4]}, "seebeck_mass_in_electron_masses": {"300 K": [9.0, 9.0, 8.9, 8.0], "600 K": [6.0, 6.0, 6.0, 5.5], "900 K": [4.5, 4.5, 4.5, 4.2]}, "highest_power_factor_over_relaxation_time_1e10_W_per_m_K2_s": {"300 K": 13, "600 K": 17, "900 K": 16}, "doping_at_that_power_factor_per_cm3": {"300 K": 1e+21, "600 K": 1e+21, "900 K": 1e+21}, "seebeck_coefficient_at_that_power_factor_microvolt_per_K": {"300 K": -180, "600 K": -217, "900 K": -231}, "gap_of_these_bands_eV": 3.69}, "structure": {"cell": {"a": 10.077, "b": 5.835, "c": 5.037, "beta": 90.96}, "sites": [["Na", "2e", 0, 0.1829, 0.25], ["In", "2f", 0.5, 0.1859, 0.25], ["W", "4g", 0.2545, 0.3213, 0.7529], ["O", "4g", 0.1405, 0.1298, 0.621], ["O", "4g", 0.1652, 0.4063, 0.059], ["O", "4g", 0.3663, 0.3949, 0.4506], ["O", "4g", 0.3823, 0.1237, 0.8959]], "relaxed_in": "r²SCAN", "starting_structure": "a measured one from the Crystallography Open Database"}, "ground_state": {"method": "r²SCAN", "program": "dft", "energy_above_hull_meV_per_atom": 0, "magnetic_order": "none"}, "notes_on_the_results": {"notes": ["The electrons are so heavy that they may hop rather than move in bands, which the calculation assumes.", "The bands have a gap of 3.69 eV, against a gap of 3.71 eV without spin–orbit coupling.", "Within 0.3 eV of their bottom, the conduction bands have minima at the zone-boundary point k = (0, 0.5, 0) (one valley), at a point near k = (0.42, 0, 0.28) (2 valleys, 0.02 eV higher) and at a point near k = (0.42, 0.33, −0.22) (2 valleys, 0.12 eV higher). Here k is in the reciprocal axes of the conventional cell. Valleys with a barrier of under 15 meV between them count as one. Where two bands cross, the interpolation can make the crossing look like a valley.", "The sums count the calculated bands' states within 1.2 eV of the band edges, with BoltzTraP2's limit on the Fermi function's argument (fd._FD_XMAX) set to 60. For the second set, our script finds the mean squared velocity at each energy in bins of 0.005 meV, on up to eight randomly shifted k-meshes.", "BoltzTraP2 interpolated the bands from 1,612 k-points that symmetry leaves distinct, and misses further points near the edges by about 1 meV. The crystal's lattice planes lie up to 10.1 Å apart, so each k-point near a band edge was put on a line of 16 across the zone, at right angles to those planes. As a check, the sums were repeated with lines of half as many, and with a Fourier series that is smoother from one line to the next, each time with other random shifts. That changes the given tables of Seebeck coefficients and conductivities by 5% or less, with a coefficient's size taken as at least 86 μV/K and at most 500.", "The values without an axis are for grains of all orientations side by side. In so low a symmetry the axes are the conductivity's principal ones, which are found anew at each doping and temperature. It can conduct under 5% as well along the third as it does at best, so the coefficient there is of little use.", "The highest power factor is sought among the dopings of 10¹⁷ to 10²¹ per cm³ that give the coefficient the carriers' own sign, and leave the Fermi level within 0.5 eV of the gap. At 300, 600 and 900 K it is still rising at one of those limits."]}, "run_times": {"this_property": ["r²SCAN+SOC single point with band energies, 2 runs (24 atoms, 36 k-points): 41 s (bands at 45 k-points) and 57 s (bands at 145 k-points) on 16 vCPUs.", "r²SCAN+SOC single point with band energies, 8 runs (24 atoms, 36 k-points): from 75 s to 3.3 min (both of those: bands at 183 k-points) on 16 vCPUs (Intel Xeon), summing to 15 min.", "BoltzTraP2, band interpolation and Boltzmann transport, 3 runs (24 atoms, 23 bands): from 27 s (812 irreducible k-points) to 35 s (1,612 irreducible k-points) on 4 vCPUs (Intel Xeon), summing to 95 s.", "BoltzTraP2, band interpolation and search for valleys (24 atoms, 23 bands, 150 irreducible k-points): 2 s on 4 vCPUs (Intel Xeon).", "Together these used 4.7 vCPU-hours."]}}